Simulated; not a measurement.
{"material": "amorphous SiO₂/largely crystalline HfO₂ with an oxide layer of 75% Ca and 25% Sr", "family": "dipole layers between amorphous silica and largely crystalline hafnia", "design": {"dopant": "Sr", "codopant": "Ca", "share": 75}, "added_cations_1e14_per_cm2": {"Ca": 5.44, "Sr": 1.81}, "method": "Learned potentials made this structure. NEP89 quenched the two films, and PET-MAD relaxed them, and then, with every mass set to 25 u, melted the middle of the stack at 5000 K, held it at 3200 K for 4.5 ps, cooled it to 1400 K in 9 ps and then to 100 K, and relaxed it. r²SCAN at 500 eV (PAW, Γ point, dipole correction) then relaxed it for up to 12 steps, towards 0.12 eV/Å. Atoms tagged 0 stayed where the potentials put them, and those tagged 2 moved as one body. The undoped stacks' and crystalline oxides' values were calculated beforehand in the DFT code, with the same PAW files. A threshold shift is the vacuum step of a blank, which is the same stack with a layer of HfO₂, less this stack's.", "check_against_measurements": "This method missed its check: for six elements, differences between mean shifts were 0.32 V off, where 0.25 was allowed and predicting no change gives 0.44. That supports a large change's direction, and not its size. The other quantities are unchecked. No measured shift was compared for Ca. Measured with Sr alone, in other stacks: the most negative of five caps of unknown dose (Kirsch et al., Applied Physics Letters, 2008), whose shifts were 0.25 to 0.6 V in size (Sivasubramani et al., VLSI Symposium 2007).", "limits": "There is no silicon channel, gate metal or fixed charge, and the layer was put at the interface by hand. The potentials have no explicit long-range electrostatics. PET-MAD's energies favour large dipoles more than r²SCAN's do, so it probably exaggerates differences between layers. The slab's free faces can set its gap. The melt's height is fixed by an assumed volume for each oxide, which the added thickness mostly repeats.", "note": "This is one small glass. Its step scatters from glass to glass by 0.6 to 1.2 V, depending on the layer, so only the mean of many is a prediction. A state's shares are as the DFT code divides it among the atoms, and another division would give other shares.", "zero_of_the_shifts": "The blank only adds HfO₂ to HfO₂, which should shift nothing, yet its vacuum step lies 0.26 ± 0.05 V from that of the stack with no layer, for an unknown cause. So the zero of these shifts is unsure by about that much, and those from the blank were mostly more negative than the measured ones.", "threshold_shift_of_all_cells_V": {"mean": -0.994, "standard_error": 0.088, "cells": 128, "mean_from_the_stack_with_no_layer": -0.729}, "r2SCAN": {"vacuum_step_hafnia_less_silica_eV": 0.149, "slab_gap_eV": 3.79, "highest_filled_state_shares": {"Si": 0.0, "O": 0.95, "Hf": 0.05, "Ca": 0.0, "Sr": 0.0}, "lowest_empty_state_shares": {"Si": 0.14, "O": 0.65, "Hf": 0.01, "Ca": 0.17, "Sr": 0.03}, "threshold_shift_V": -1.658, "largest_force_left_eV_per_angstrom": 0.485, "dopants": {"Ca": {"effective_coordination_number": 4.1, "oxygen_bond_angstrom": 2.288, "share_of_its_oxygens_on_Si": 0.65, "share_of_its_oxygens_on_Hf": 0.45}, "Sr": {"effective_coordination_number": 5.6, "oxygen_bond_angstrom": 2.542, "share_of_its_oxygens_on_Si": 0.73, "share_of_its_oxygens_on_Hf": 0.45}}, "Si_O_Si_bridges": 42, "oxygens_on_one_Si": 12, "O_O_bonds": 0}, "structure_from_the_learned_potentials": {"cell_angstrom": [10.5, 10.5, 29.0], "elements": "Si O O O O O O Si O Si O O Si O Si Si O O O O O O O Si O Si Si Si O Si O O Si O Si O O O Si Si O O O O O O Si Si O O O O O O Si Si O O O O O Si Si O O O O Si O Si O Si O Hf Hf O Hf Hf Hf O O Hf Hf O O Hf Hf O Hf O O O O O O O Hf O Hf Hf O O O Hf O O O O O O Hf O O Hf O O O Hf O O O Hf O O O Hf O Hf O O O O O O O Hf Hf O Hf Hf O O O O O O Ca Sr Ca Ca O Ca O O Ca O Sr O Ca O", "tags": "0001010101010001011001101010100111000001011010011110001100101100101111101222212122212212112121222111122122112211111112222221122111212121122121111111111111111111", "positions_angstrom": [[4.192, 7.309, 6.411], [10.113, 2.678, 7.087], [5.676, 0.878, 5.289], [4.012, 4.915, 12.286], [7.445, 2.252, 6.794], [2.646, 7.147, 17.659], [2.158, 2.069, 6.566], [6.959, 8.036, 13.062], [2.629, 6.923, 6.184], [3.406, 1.308, 12.35], [1.363, 6.406, 8.512], [2.306, 5.254, 10.499], [7.486, 5.762, 8.745], [6.693, 7.176, 8.632], [5.198, 10.013, 6.108], [8.245, 0.288, 9.949], [8.448, 8.192, 6.544], [7.58, 5.06, 10.194], [1.191, 8.684, 16.224], [10.499, 6.681, 6.144], [5.989, 3.708, 5.421], [3.982, 3.4, 10.008], [1.889, 7.859, 10.794], [3.377, 1.341, 7.361], [5.779, 9.098, 12.607], [1.363, 6.176, 6.884], [9.324, 10.309, 12.854], [5.959, 2.256, 6.171], [4.235, 0.306, 11.37], [1.162, 3.162, 7.247], [6.44, 9.789, 7.129], [0.793, 4.227, 12.894], [1.361, 6.526, 10.135], [9.329, 0.196, 11.186], [8.837, 1.728, 7.392], [5.156, 6.067, 6.052], [8.263, 9.516, 8.948], [6.666, 4.734, 7.791], [5.213, 7.354, 9.249], [10.392, 5.512, 12.468], [4.788, 8.552, 5.505], [6.459, 4.279, 12.548], [4.831, 5.985, 10.023], [4.737, 2.256, 7.271], [6.779, 0.275, 10.67], [1.644, 3.34, 8.803], [6.424, 5.077, 6.197], [5.513, 9.861, 11.173], [0.044, 6.714, 13.505], [4.472, 2.441, 12.84], [0.148, 9.661, 13.459], [8.926, 6.031, 8.062], [8.643, 1.626, 8.999], [3.774, 10.405, 6.777], [4.985, 3.956, 13.174], [7.499, 5.268, 11.795], [4.245, 7.67, 8.009], [7.83, 5.786, 5.697], [5.199, 8.669, 10.161], [1.404, 4.589, 6.561], [8.894, 4.774, 12.456], [2.616, 7.838, 16.135], [8.938, 6.659, 6.551], [8.978, 0.225, 6.779], [2.717, 0.58, 13.567], [2.813, 1.052, 8.858], [10.486, 6.006, 10.897], [2.672, 2.447, 9.741], [2.218, 1.972, 11.269], [3.824, 4.901, 10.677], [8.21, 9.118, 13.179], [8.029, 9.513, 7.337], [6.09, 7.268, 17.85], [9.592, 1.58, 23.284], [4.344, 9.413, 22.183], [0.846, 7.974, 23.708], [6.093, 1.578, 23.285], [0.819, 3.177, 18.116], [9.592, 6.829, 23.283], [4.389, 9.69, 20.043], [2.594, 8.297, 21.891], [7.842, 9.416, 22.186], [2.594, 6.826, 23.28], [4.282, 4.426, 20.067], [0.84, 5.534, 23.65], [0.843, 4.163, 22.182], [9.618, 5.843, 19.539], [7.838, 5.536, 23.657], [2.594, 0.613, 19.625], [0.84, 9.72, 20.095], [7.844, 2.728, 23.71], [9.439, 1.97, 17.831], [6.094, 3.049, 21.895], [9.645, 7.257, 17.954], [7.844, 7.978, 23.711], [4.343, 7.974, 23.709], [7.842, 4.166, 22.185], [0.935, 6.971, 19.728], [7.925, 8.488, 18.227], [6.124, 0.62, 19.575], [7.815, 9.718, 19.966], [2.593, 3.046, 21.89], [4.341, 2.725, 23.709], [4.392, 8.501, 18.374], [7.838, 0.287, 23.659], [9.581, 0.327, 21.7], [6.008, 9.791, 18.001], [7.24, 6.87, 11.968], [0.846, 2.725, 23.708], [2.589, 0.322, 21.698], [2.574, 5.735, 19.542], [7.851, 6.963, 19.712], [4.288, 6.956, 19.708], [4.342, 3.132, 18.49], [2.805, 1.862, 17.915], [3.938, 8.814, 16.222], [0.935, 2.847, 16.101], [0.844, 9.413, 22.182], [9.592, 8.301, 21.895], [6.088, 0.326, 21.699], [0.84, 0.284, 23.652], [4.343, 4.164, 22.182], [2.59, 5.572, 21.698], [7.827, 1.753, 19.791], [5.884, 4.582, 18.039], [6.094, 6.826, 23.284], [6.087, 5.575, 21.697], [6.107, 5.903, 19.551], [0.84, 1.729, 19.592], [9.703, 9.779, 18.149], [4.344, 0.283, 23.654], [2.619, 4.41, 17.983], [6.094, 8.299, 21.896], [4.349, 1.73, 19.947], [9.581, 5.576, 21.698], [7.79, 3.254, 18.213], [9.546, 0.673, 19.565], [9.593, 3.05, 21.895], [2.593, 1.577, 23.282], [0.784, 8.514, 18.406], [4.343, 5.532, 23.653], [2.629, 6.969, 14.815], [7.791, 4.474, 19.944], [0.914, 4.44, 20.018], [6.61, 7.378, 14.462], [9.131, 1.292, 13.482], [1.82, 8.302, 12.911], [2.243, 4.614, 14.85], [6.068, 9.301, 15.647], [9.716, 8.137, 15.075], [4.782, 4.302, 14.712], [10.36, 2.507, 11.918], [2.569, 9.685, 18.23], [6.024, 2.045, 18.026], [6.347, 5.447, 15.924], [8.041, 8.878, 16.293], [2.108, 0.564, 15.913], [7.76, 3.731, 16.263], [9.294, 2.418, 15.495], [9.702, 4.473, 18.104]]}, "structure_after_r2SCAN": {"cell_angstrom": [10.5, 10.5, 29.0], "elements": "Si O O O O O O Si O Si O O Si O Si Si O O O O O O O Si O Si Si Si O Si O O Si O Si O O O Si Si O O O O O O Si Si O O O O O O Si Si O O O O O Si Si O O O O Si O Si O Si O Hf Hf O Hf Hf Hf O O Hf Hf O O Hf Hf O Hf O O O O O O O Hf O Hf Hf O O O Hf O O O O O O Hf O O Hf O O O Hf O O O Hf O O O Hf O Hf O O O O O O O Hf Hf O Hf Hf O O O O O O Ca Sr Ca Ca O Ca O O Ca O Sr O Ca O", "tags": "0001010101010001011001101010100111000001011010011110001100101100101111101222212122212212112121222111122122112211111112222221122111212121122121111111111111111111", "positions_angstrom": [[4.192, 7.309, 6.411], [10.113, 2.678, 7.087], [5.676, 0.878, 5.289], [4.005, 4.843, 12.264], [7.445, 2.252, 6.794], [3.223, 7.934, 17.358], [2.158, 2.069, 6.566], [6.876, 8.273, 12.906], [2.629, 6.923, 6.184], [3.485, 1.356, 12.218], [1.363, 6.406, 8.512], [2.284, 5.242, 10.518], [7.486, 5.762, 8.745], [6.693, 7.176, 8.632], [5.198, 10.013, 6.108], [8.267, 0.301, 9.922], [8.448, 8.192, 6.544], [7.66, 5.148, 10.226], [1.752, 9.364, 15.858], [10.499, 6.681, 6.144], [5.989, 3.708, 5.421], [4.022, 3.441, 9.923], [2.052, 7.878, 10.712], [3.377, 1.341, 7.361], [5.644, 9.312, 12.532], [1.363, 6.176, 6.884], [9.376, 10.388, 12.737], [5.959, 2.256, 6.171], [4.268, 0.487, 11.093], [1.162, 3.162, 7.247], [6.44, 9.789, 7.129], [0.461, 4.178, 12.871], [1.398, 6.57, 10.141], [9.413, 0.27, 11.065], [8.837, 1.728, 7.392], [5.156, 6.067, 6.052], [8.263, 9.516, 8.948], [6.666, 4.734, 7.791], [5.213, 7.354, 9.249], [10.399, 5.673, 12.518], [4.788, 8.552, 5.505], [6.5, 4.396, 12.459], [4.82, 6.0, 10.031], [4.737, 2.256, 7.271], [6.797, 0.351, 10.596], [1.644, 3.34, 8.803], [6.424, 5.077, 6.197], [5.503, 9.964, 11.043], [0.58, 6.714, 13.551], [4.58, 2.414, 12.84], [0.141, 9.575, 13.202], [8.926, 6.031, 8.062], [8.643, 1.626, 8.999], [3.774, 10.405, 6.777], [5.074, 3.955, 13.131], [7.441, 5.548, 11.785], [4.245, 7.67, 8.009], [7.83, 5.786, 5.697], [5.211, 8.725, 10.082], [1.404, 4.589, 6.561], [8.755, 5.521, 12.704], [3.183, 8.532, 15.805], [8.938, 6.659, 6.551], [8.978, 0.225, 6.779], [2.775, 0.477, 13.31], [2.813, 1.052, 8.858], [10.513, 6.131, 10.931], [2.718, 2.477, 9.699], [2.281, 2.092, 11.238], [3.813, 4.905, 10.652], [8.083, 9.384, 12.884], [8.029, 9.513, 7.337], [6.629, 8.12, 17.567], [10.157, 2.442, 22.887], [4.91, 10.275, 21.786], [1.411, 8.836, 23.311], [6.658, 2.44, 22.888], [1.38, 3.945, 17.752], [10.157, 7.691, 22.886], [4.952, 10.542, 19.642], [3.159, 9.158, 21.494], [8.407, 10.278, 21.789], [3.159, 7.688, 22.883], [4.856, 5.269, 19.651], [1.405, 6.395, 23.253], [1.408, 5.024, 21.785], [10.19, 6.628, 19.136], [8.403, 6.398, 23.26], [3.161, 1.442, 19.25], [1.393, 10.555, 19.698], [8.409, 3.59, 23.313], [10.016, 2.74, 17.482], [6.659, 3.91, 21.498], [10.239, 8.019, 17.53], [8.41, 8.839, 23.314], [4.908, 8.836, 23.312], [8.407, 5.028, 21.788], [1.486, 7.794, 19.363], [8.47, 9.279, 17.865], [6.678, 1.446, 19.17], [8.371, 10.551, 19.574], [3.158, 3.908, 21.492], [4.906, 3.587, 23.312], [4.955, 9.304, 18.026], [8.404, 1.149, 23.262], [10.146, 1.189, 21.302], [6.577, 10.61, 17.581], [6.915, 7.092, 11.779], [1.411, 3.586, 23.311], [3.154, 1.184, 21.301], [3.132, 6.561, 19.15], [8.444, 7.779, 19.311], [4.84, 7.787, 19.367], [4.897, 3.951, 18.104], [3.356, 2.681, 17.576], [4.47, 9.546, 15.859], [1.477, 3.459, 15.76], [1.409, 10.274, 21.785], [10.157, 9.163, 21.498], [6.654, 1.188, 21.302], [1.405, 1.146, 23.255], [4.908, 5.026, 21.785], [3.155, 6.434, 21.3], [8.384, 2.574, 19.396], [6.474, 5.386, 17.63], [6.659, 7.688, 22.887], [6.652, 6.437, 21.3], [6.672, 6.725, 19.154], [1.396, 2.545, 19.236], [10.251, 10.552, 17.75], [4.909, 1.145, 23.257], [3.151, 5.218, 17.586], [6.659, 9.161, 21.498], [4.916, 2.574, 19.568], [10.146, 6.438, 21.301], [8.384, 4.023, 17.833], [10.105, 1.462, 19.173], [10.158, 3.912, 21.498], [3.158, 2.439, 22.885], [1.345, 9.317, 18.048], [4.908, 6.394, 23.256], [3.169, 7.544, 14.566], [8.374, 5.298, 19.539], [1.457, 5.266, 19.613], [6.718, 7.702, 14.36], [9.336, 1.405, 13.32], [2.11, 8.69, 12.757], [2.449, 5.243, 14.476], [6.621, 9.878, 15.299], [10.257, 8.296, 15.131], [4.94, 4.359, 14.653], [10.477, 2.445, 11.644], [3.113, 10.507, 17.845], [6.573, 2.858, 17.639], [6.696, 5.698, 15.425], [8.589, 9.464, 15.892], [2.811, 1.256, 15.677], [8.326, 4.296, 15.836], [9.863, 2.966, 15.083], [10.262, 5.265, 17.667]]}, "run_times": ["melt and quench of 2 cells with the learned potential PET-MAD, 64 runs (160 atoms): 1,913 to 5,039 s each on 4 vCPUs (AMD EPYC, Intel Xeon).", "r²SCAN relaxation, 128 runs (160 atoms): 140 to 830 s each on 16 vCPUs (AMD EPYC, Intel Xeon).", "HSE06 single point, 4 runs (160 atoms): 437 to 638 s each on 16 vCPUs (AMD EPYC)."]}